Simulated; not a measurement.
{"formula": "La3Bi7", "space_group": "Cmmm", "property": "optical response and colour of a metal", "method": {"name": "r²SCAN+rVV10", "program": "dft", "known_error": "In our tests on 21 metals, its reflectance near 633 nm missed the measured one by 4 percentage points in the median, but by 19 to 28 in copper, TiN and AuAl₂, and in an earlier test by 38 in VN."}, "notes": ["The spectrum is that of independent particles, without local fields or spin–orbit coupling. The free electrons' damping isn't calculated, but taken as 0.1 eV. The transitions between bands are smeared by 0.1 eV, and their lifetimes, which would smooth peaks and dips, are left out.", "A reflectance is a flat surface's at normal incidence, and the colour is that of its mirror reflection in daylight. They and ε are means over polarisations. The film is free-standing and has that mean ε, and the sunlight is AM1.5G. The sphere is far smaller than the wavelength, and a value for a range is a mean over photon energy.", "r²SCAN+rVV10 misplaces the f levels of La, so the transitions from or to them are unreliable.", "The lowest plasmon is taken as the first energy at which ε₁ rises through zero with an ε₂ under 2, or under 5 if that zero is sharp. The strongest peak of energy loss can lie far higher. Over 8 eV ε₁ often grazes zero, so the plasmon can be many eV wide, and another zero could have counted. Its energy hasn't been tested against measurement."], "values": {"unscreened_plasma_energy_of_free_electrons_eV": 4.46, "least_unscreened_plasma_energy_over_polarisations_eV": 3.57, "polarisation_of_plasmon_and_onset": "along a", "lowest_plasmon_eV": 13.54, "interband_onset_eV": null, "reflectance_percent": {"450 nm": 62, "550 nm": 59, "633 nm": 60, "650 nm": 61}, "permittivity_at_633_nm": {"ε1": -4.9, "ε2": 22}, "interband_ε2": {"0.5 eV": 92, "0.75 eV": 58, "1 eV": 42, "1.25 eV": 34, "1.5 eV": 27, "2 eV": 22, "3 eV": 15, "5 eV": 6.6}, "plasmonic_quality_−ε1/ε2_at_633_nm": 0.22, "colour_CIELAB": {"L*": 82, "a*": 0, "b*": -2, "C*": 2}, "sunlight_absorbed_by_an_opaque_piece_percent": 34, "daylight_through_a_10_nm_film_percent": 19, "width_of_hyperbolic_range_eV": 0.0, "absorption_of_a_small_sphere_in_water_um2_per_um3": {"400 to 700 nm": 13, "700 to 1350 nm": 4.4}, "mean_interband_ε2_from_800_to_2500_nm": 47}, "structure": {"cell": {"a": 4.841, "b": 27.098, "c": 4.791}, "sites": [["La", "2a", 0, 0, 0], ["La", "4i", 0, 0.1841, 0], ["Bi", "2c", 0.5, 0, 0.5], ["Bi", "4i", 0, 0.4059, 0], ["Bi", "4j", 0, 0.0955, 0.5], ["Bi", "4j", 0, 0.2947, 0.5]], "relaxed_in": "r²SCAN+rVV10", "starting_structure": "a calculated one from the Open Quantum Materials Database"}, "ground_state": {"method": "r²SCAN+rVV10", "program": "dft", "energy_above_hull_meV_per_atom": 54, "magnetic_order": "none"}, "notes_on_the_results": {"notes": ["The free electrons' plasma energy is 4.46 eV (5.2 along a, 3.6 along b and 4.5 along c). The plasmon is given for light polarised along a, where the crystal conducts best. With the transitions between bands, the lowest plasmon lies at 13.54 eV, where that polarisation's ε₁ rises through zero and ε₂, with the free electrons' part, is 0.64.", "For light polarised along a, the ε₂ of the transitions between bands is already over 1 at 0.3 eV, the lowest energy that is looked at, so no onset is given. A clear window, in which it stays under 1 just above the plasmon, is looked for only where the plasmon lies under 5 eV.", "At 633 nm, depending on the polarisation, it reflects 64% along a, 59% along b and 58% along c, a contrast of 6 points.", "The absorption of a small sphere of it in water has no strong, clear peak between 0.5 and 5 eV, but rises to 80 μm² per μm³ by 5 eV. The sphere's plasmon needs ε₁ near −3.5 and a small ε₂."]}, "run_times": {"this_property": ["r²SCAN+rVV10 single point with independent-particle optics (10 atoms, 243 k-points, 192 bands, k·p interpolation between the k-points): 90 s on 16 vCPUs (AMD EPYC)."]}}